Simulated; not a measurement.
{"formula": "HfH2Po", "space_group": "R3m", "property": "spin–orbit splittings at the band edges", "method": {"name": "r²SCAN with spin–orbit coupling", "program": "dft", "known_error": "In our tests on 11 semiconductors with no atom heavier than tellurium, r²SCAN's split-off energies were typically 5% under the measured ones (in Carrier and Wei, arXiv:cond-mat/0403409), while its gaps are usually too narrow, and its spin splittings have had only one test against measurement (Sakano et al., arXiv:1205.3005)."}, "notes": ["The bands, and so the gap, were made self-consistent with spin–orbit coupling, with no atom moved.", "Coordinates of k are in the reciprocal axes of the conventional cell.", "The remaining notes are on the crystal's structure and ground state.", "Nearly all the compounds of Po from which the hull is built are copies of like elements' compounds, so a missing competing phase is likelier than usual.", "The ground state's two gaps alone don't show whether spin–orbit coupling has inverted the bands.", "Without spin–orbit coupling, the gap in r²SCAN of a compound of Pb, Bi or Po can be far wider than the real one, as it is in PbTe and Bi₂Te₃.", "With spin–orbit coupling a gap in r²SCAN is usually too narrow, unless the bands are inverted, so it needn't be nearer the real one than the gap without."], "caution": "Some of these results are doubtful; see the notes after them.", "structure": {"cell": {"a": 3.621, "c": 15.537}, "sites": [["Hf", "3a", 0, 0, 0], ["H", "3a", 0, 0, 0.3202], ["H", "3a", 0, 0, 0.6229], ["Po", "3a", 0, 0, 0.8011]], "relaxed_in": "r²SCAN", "starting_structure": "a guess, made by putting other elements into another crystal's structure, with its cell estimated from like compounds, by learned potentials and a fit to DFT's volumes"}, "values": {"r²SCAN_gap_without_the_coupling_eV": 0.35, "r²SCAN_gap_with_the_coupling_eV": 0.09, "valence_top_at": "near k = (0.05, 0.05, 1.5)", "conduction_bottom_at": "near k = (0.12, 0.12, 1.5)", "valence_spin_splitting_meV": 410, "conduction_spin_splitting_meV": 160}, "ground_state": {"method": "r²SCAN", "program": "dft", "energy_above_hull_meV_per_atom": 43, "magnetic_order": "none"}, "notes_on_the_results": {"notes": ["In so narrow a gap the coupling may have inverted the bands, which this calculation doesn't check.", "Without the coupling, neither edge is a threefold level that lies clear of the other bands, so no split-off energy is given.", "Spins at the valence edge: the band's two branches lie 409 meV apart. The edge lies 0.170 Å⁻¹ from the zone-boundary point k = (0, 0, 1.5), where time reversal makes them meet, and 800 meV higher than the band there. That is more than the splitting, so the edge has been moved by something else, and no linear coefficient describes it. Close to that point the band's branches part by 2αk, with α of 4.46 eV Å across [0 0 1] and next to nothing along it, which doesn't count as the edge's.", "Spins at the conduction edge: the band's two branches lie 159 meV apart. The edge is a valley away from the k-points at which time reversal makes them meet, so it has no linear coefficient. Of such points the band comes nearest to the edge at Γ, 359 meV higher, near which its branches part by 2αk, with α of 0.96 eV Å across [0 0 1] and next to nothing along it."]}, "run_times": {"this_property": ["r²SCAN+SOC single point with band energies (4 atoms, 256 k-points, with a search for the band edges over many further k-points): 2.3 min on 4 vCPUs (Intel Xeon)."]}}